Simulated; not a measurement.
{"formula": "K2TlInBr4", "space_group": "P2/m", "property": "spin–orbit splittings at the band edges", "method": {"name": "r²SCAN with spin–orbit coupling", "program": "dft", "known_error": "In our tests on 11 semiconductors with no atom heavier than tellurium, r²SCAN's split-off energies were typically 5% under the measured ones (in Carrier and Wei, arXiv:cond-mat/0403409), while its gaps are usually too narrow, and its spin splittings have had only one test against measurement (Sakano et al., arXiv:1205.3005)."}, "notes": ["The bands, and so the gap, were made self-consistent with spin–orbit coupling, with no atom moved.", "The crystal has an inversion, which with time reversal keeps every level twofold, so no band's spins are split.", "Coordinates of k are in the reciprocal axes of the conventional cell.", "The remaining notes are on the crystal's structure and ground state.", "Without spin–orbit coupling, the gap in r²SCAN+rVV10 of a halide of Tl or Pb is typically about 10% too narrow.", "With spin–orbit coupling a gap in r²SCAN+rVV10 is usually too narrow, so it needn't be nearer the real one than the gap without."], "values": {"r²SCAN_gap_without_the_coupling_eV": 3.12, "r²SCAN_gap_with_the_coupling_eV": 2.99, "valence_top_at": "zone-boundary point k = (0, 0, 0.5)", "conduction_bottom_at": "zone-boundary point k = (0, 0, 0.5)", "valence_spin_splitting_meV": 0, "valence_spin_splitting_coefficient_α_eV_Å": 0, "conduction_spin_splitting_meV": 0, "conduction_spin_splitting_coefficient_α_eV_Å": 0}, "structure": {"cell": {"a": 8.001, "b": 4.622, "c": 8.123, "beta": 109.18}, "sites": [["K", "1a", 0, 0, 0], ["K", "1e", 0.5, 0.5, 0], ["Tl", "1f", 0, 0.5, 0.5], ["In", "1g", 0.5, 0, 0.5], ["Br", "2m", 0.253, 0, 0.7567], ["Br", "2n", 0.2487, 0.5, 0.2437]], "relaxed_in": "r²SCAN+rVV10", "starting_structure": "a calculated one from the Alexandria database"}, "ground_state": {"method": "r²SCAN+rVV10", "program": "dft", "energy_above_hull_meV_per_atom": 33, "magnetic_order": "none"}, "notes_on_the_results": {"notes": ["Without the coupling, neither edge is a threefold level that lies clear of the other bands, so no split-off energy is given."]}, "run_times": {"this_property": ["r²SCAN single point, 2 runs (8 atoms): 8 s (32 k-points) and 14 s (128 k-points) on 4 vCPUs (Intel Xeon).", "r²SCAN single point with band energies (8 atoms, 32 k-points, bands at 96 k-points): 4 s on 16 vCPUs (AMD EPYC).", "r²SCAN single point with band energies (8 atoms, 32 k-points, bands at 11 k-points): 11 s on 4 vCPUs (Intel Xeon).", "r²SCAN+SOC single point with band energies (8 atoms, 32 k-points, with a search for the band edges over many further k-points): 12 s on 16 vCPUs (Intel Xeon).", "Together these used 6.5 vCPU-minutes."]}}